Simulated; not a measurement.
{"material": "amorphous SiO₂/largely crystalline HfO₂ with an oxide layer of 50% Ga and 50% In", "family": "dipole layers between amorphous silica and largely crystalline hafnia", "design": {"dopant": "Ga", "codopant": "In", "share": 50}, "added_cations_1e14_per_cm2": {"Ga": 3.63, "In": 3.63}, "method": "Learned potentials made this structure. NEP89 quenched the two films, and PET-MAD relaxed them, and then, with every mass set to 25 u, melted the middle of the stack at 5000 K, held it at 3200 K for 4.5 ps, cooled it to 1400 K in 9 ps and then to 100 K, and relaxed it. r²SCAN at 500 eV (PAW, Γ point, dipole correction) then relaxed it for up to 12 steps, towards 0.12 eV/Å. Atoms tagged 0 stayed where the potentials put them, and those tagged 2 moved as one body. The undoped stacks' and crystalline oxides' values were calculated beforehand in the DFT code, with the same PAW files. A threshold shift is the vacuum step of a blank, which is the same stack with a layer of HfO₂, less this stack's.", "check_against_measurements": "This method missed its check: for six elements, differences between mean shifts were 0.32 V off, where 0.25 was allowed and predicting no change gives 0.44. That supports a large change's direction, and not its size. The other quantities are unchecked. No measured shift was compared for Ga. No measured shift was compared for In.", "limits": "There is no silicon channel, gate metal or fixed charge, and the layer was put at the interface by hand. The potentials have no explicit long-range electrostatics. PET-MAD's energies favour large dipoles more than r²SCAN's do, so it probably exaggerates differences between layers. The slab's free faces can set its gap. The melt's height is fixed by an assumed volume for each oxide, which the added thickness mostly repeats.", "note": "This is one small glass. Its step scatters from glass to glass by 0.6 to 1.2 V, depending on the layer, so only the mean of many is a prediction. A state's shares are as the DFT code divides it among the atoms, and another division would give other shares.", "zero_of_the_shifts": "The blank only adds HfO₂ to HfO₂, which should shift nothing, yet its vacuum step lies 0.26 ± 0.05 V from that of the stack with no layer, for an unknown cause. So the zero of these shifts is unsure by about that much, and those from the blank were mostly more negative than the measured ones. This layer's mean shift is negative from the blank and positive from the stack with no layer, so the calculation doesn't show which way it moves a threshold.", "threshold_shift_of_all_cells_V": {"mean": -0.091, "standard_error": 0.069, "cells": 128, "mean_from_the_stack_with_no_layer": 0.173}, "r2SCAN": {"vacuum_step_hafnia_less_silica_eV": -1.899, "slab_gap_eV": 3.827, "highest_filled_state_shares": {"O": 0.96, "Si": 0.02, "Hf": 0.01, "Ga": 0.01, "In": 0.01}, "lowest_empty_state_shares": {"O": 0.5, "Si": 0.01, "Hf": 0.3, "Ga": 0.03, "In": 0.16}, "threshold_shift_V": -0.045, "largest_force_left_eV_per_angstrom": 0.732, "dopants": {"Ga": {"effective_coordination_number": 4.4, "oxygen_bond_angstrom": 1.896, "share_of_its_oxygens_on_Si": 0.36, "share_of_its_oxygens_on_Hf": 0.64}, "In": {"effective_coordination_number": 5.37, "oxygen_bond_angstrom": 2.154, "share_of_its_oxygens_on_Si": 0.41, "share_of_its_oxygens_on_Hf": 0.77}}, "Si_O_Si_bridges": 41, "oxygens_on_one_Si": 14, "O_O_bonds": 0}, "structure_from_the_learned_potentials": {"cell_angstrom": [10.5, 10.5, 29.0], "elements": "O O O O O Si Si O Si Si Si Si O O O O O O Si O O O Si O Si Si O Si Si O O O O O O Si O O O O Si O O O O Si Si Si O O O Si Si Si O O O O O O O Si O O O Si O O Si Si O O Hf Hf O Hf Hf O Hf O O O O O Hf O O O O Hf O O Hf Hf Hf Hf Hf O Hf O O Hf Hf O O O O O O O O Hf O O Hf O Hf O O O O O Hf O O Hf O O O O O Hf O O O O Hf O Hf O O O Hf O O O O Ga In O O O In O In O Ga O O Ga O Ga O In", "tags": "11100010101011010011110001001100010111001110101101010011110111000111000021212112221112111112212111112221211122222222222121111112212221112112122211111111111111111111", "positions_angstrom": [[7.517, 0.451, 10.189], [1.151, 8.168, 9.974], [9.114, 4.239, 12.993], [3.056, 2.138, 5.436], [9.836, 2.84, 7.728], [6.588, 8.017, 8.685], [4.666, 3.828, 14.205], [6.633, 6.939, 7.481], [2.712, 8.232, 9.473], [5.746, 5.693, 6.993], [6.077, 3.414, 11.49], [9.728, 3.36, 6.174], [9.576, 9.494, 10.386], [0.866, 9.355, 15.229], [7.892, 8.933, 8.531], [2.639, 2.216, 11.27], [4.562, 0.267, 6.603], [6.863, 2.815, 7.669], [6.356, 6.388, 11.446], [0.684, 3.832, 10.619], [6.946, 2.15, 12.055], [6.433, 7.244, 10.071], [1.737, 2.535, 6.269], [1.404, 1.349, 7.346], [3.181, 6.99, 6.849], [0.871, 5.383, 10.292], [0.522, 5.616, 8.678], [4.098, 9.515, 7.47], [0.407, 9.085, 11.13], [2.741, 0.322, 13.889], [2.936, 9.624, 8.621], [5.341, 8.984, 8.359], [10.031, 4.957, 6.299], [9.271, 0.88, 14.541], [1.696, 6.51, 6.448], [1.051, 2.336, 11.115], [3.489, 8.176, 10.906], [2.377, 5.822, 10.799], [3.284, 7.019, 8.483], [5.412, 4.876, 8.354], [2.751, 1.491, 15.038], [0.525, 1.465, 9.834], [6.816, 4.835, 11.224], [1.871, 3.975, 7.038], [4.937, 3.651, 12.617], [6.883, 3.196, 6.074], [2.215, 5.81, 14.35], [10.082, 5.491, 12.894], [3.531, 8.483, 6.347], [9.639, 6.743, 13.814], [0.426, 2.668, 5.314], [3.304, 6.773, 11.758], [5.512, 3.273, 8.469], [0.095, 1.511, 8.301], [6.629, 1.451, 15.735], [10.182, 8.911, 12.63], [10.337, 6.089, 11.367], [1.533, 10.058, 11.755], [6.562, 4.777, 5.944], [5.285, 0.068, 11.485], [7.478, 10.142, 12.842], [8.59, 10.125, 9.32], [9.449, 0.382, 8.203], [4.343, 6.039, 6.269], [8.344, 2.953, 5.466], [6.795, 0.56, 11.648], [5.497, 2.91, 10.037], [3.555, 4.963, 14.53], [0.892, 5.282, 7.139], [4.426, 1.811, 6.227], [4.299, 2.592, 7.65], [5.72, 2.302, 5.379], [7.444, 1.753, 23.256], [2.094, 0.214, 18.073], [2.191, 0.609, 23.676], [0.66, 8.03, 19.552], [3.944, 1.76, 23.256], [7.518, 9.163, 17.926], [5.946, 0.233, 17.374], [2.188, 5.863, 23.684], [0.441, 3.013, 21.677], [9.191, 8.302, 23.625], [5.399, 6.991, 19.489], [8.906, 6.761, 16.643], [3.972, 3.069, 19.52], [5.696, 0.609, 23.679], [3.933, 4.563, 18.032], [2.527, 7.148, 18.988], [2.161, 4.321, 19.944], [7.419, 2.662, 19.51], [5.386, 1.824, 18.819], [0.439, 5.538, 21.869], [3.939, 7.013, 23.254], [0.588, 0.078, 13.74], [9.192, 9.67, 22.147], [5.845, 5.503, 18.186], [7.279, 8.019, 19.611], [7.176, 3.925, 17.786], [9.152, 5.053, 17.748], [9.202, 9.016, 19.978], [9.189, 5.861, 23.686], [0.441, 1.756, 23.257], [5.693, 9.674, 22.151], [5.774, 4.115, 20.044], [5.691, 5.865, 23.683], [0.136, 6.338, 18.696], [0.299, 1.237, 18.017], [6.065, 6.73, 16.73], [7.444, 0.288, 21.858], [5.691, 3.051, 23.631], [9.192, 3.048, 23.639], [2.19, 9.676, 22.147], [2.188, 8.304, 23.619], [0.44, 8.264, 21.666], [7.442, 7.01, 23.256], [0.44, 0.291, 21.861], [9.191, 4.42, 22.164], [7.451, 3.01, 21.678], [5.688, 8.305, 23.625], [5.8, 9.456, 20.068], [3.942, 8.265, 21.667], [2.469, 1.722, 19.343], [1.972, 5.371, 18.11], [1.686, 6.268, 15.857], [3.052, 0.992, 16.539], [9.251, 0.08, 18.556], [0.523, 4.071, 17.736], [7.446, 8.26, 21.669], [3.94, 5.537, 21.87], [0.466, 9.258, 18.033], [3.945, 0.291, 21.863], [5.691, 4.425, 22.161], [2.193, 3.05, 23.631], [7.666, 1.199, 18.034], [9.065, 3.988, 19.709], [9.092, 1.378, 20.044], [0.44, 7.012, 23.253], [7.748, 6.225, 18.921], [4.025, 8.472, 19.552], [9.19, 0.604, 23.677], [2.197, 9.492, 20.004], [7.443, 5.537, 21.87], [2.188, 4.423, 22.16], [3.943, 3.013, 21.674], [0.252, 1.847, 12.442], [1.004, 4.96, 13.632], [1.199, 1.934, 14.944], [7.578, 0.069, 14.698], [0.42, 2.762, 19.507], [8.426, 8.769, 14.944], [8.942, 3.764, 15.995], [4.103, 9.752, 18.043], [10.423, 7.644, 15.573], [7.236, 7.154, 12.519], [9.932, 2.889, 14.278], [4.81, 6.276, 11.956], [8.51, 8.22, 13.138], [2.579, 6.974, 13.221], [5.973, 4.163, 15.066], [7.199, 3.19, 15.96], [6.213, 9.548, 15.769], [7.303, 7.974, 16.25], [3.962, 2.46, 14.672], [3.422, 0.482, 11.898]]}, "structure_after_r2SCAN": {"cell_angstrom": [10.5, 10.5, 29.0], "elements": "O O O O O Si Si O Si Si Si Si O O O O O O Si O O O Si O Si Si O Si Si O O O O O O Si O O O O Si O O O O Si Si Si O O O Si Si Si O O O O O O O Si O O O Si O O Si Si O O Hf Hf O Hf Hf O Hf O O O O O Hf O O O O Hf O O Hf Hf Hf Hf Hf O Hf O O Hf Hf O O O O O O O O Hf O O Hf O Hf O O O O O Hf O O Hf O O O O O Hf O O O O Hf O Hf O O O Hf O O O O Ga In O O O In O In O Ga O O Ga O Ga O In", "tags": "11100010101011010011110001001100010111001110101101010011110111000111000021212112221112111112212111112221211122222222222121111112212221112112122211111111111111111111", "positions_angstrom": [[7.632, 0.568, 10.123], [1.166, 8.113, 9.915], [9.355, 4.096, 12.917], [3.056, 2.138, 5.436], [9.836, 2.84, 7.728], [6.588, 8.017, 8.685], [4.76, 3.944, 14.005], [6.633, 6.939, 7.481], [2.718, 8.22, 9.44], [5.746, 5.693, 6.993], [6.138, 3.404, 11.425], [9.728, 3.36, 6.174], [9.581, 9.428, 10.377], [1.362, 9.374, 15.245], [7.892, 8.933, 8.531], [2.854, 2.062, 10.88], [4.562, 0.267, 6.603], [6.863, 2.815, 7.669], [6.456, 6.389, 11.445], [0.968, 3.816, 10.578], [6.957, 2.136, 12.054], [6.506, 7.265, 10.088], [1.737, 2.535, 6.269], [1.404, 1.349, 7.346], [3.181, 6.99, 6.849], [0.994, 5.369, 10.246], [0.522, 5.616, 8.678], [4.098, 9.515, 7.47], [0.457, 9.062, 11.046], [3.018, 0.36, 13.535], [2.936, 9.624, 8.621], [5.341, 8.984, 8.359], [10.031, 4.957, 6.299], [9.566, 0.735, 14.371], [1.696, 6.51, 6.448], [1.291, 2.297, 10.993], [3.535, 8.257, 10.861], [2.494, 5.89, 10.728], [3.284, 7.019, 8.483], [5.412, 4.876, 8.354], [3.097, 1.408, 14.769], [0.491, 1.478, 9.844], [6.89, 4.831, 11.2], [1.871, 3.975, 7.038], [4.898, 3.701, 12.419], [6.883, 3.196, 6.074], [2.34, 5.841, 14.221], [10.26, 5.387, 12.828], [3.531, 8.483, 6.347], [9.867, 6.672, 13.722], [0.426, 2.668, 5.314], [3.396, 6.836, 11.705], [5.512, 3.273, 8.469], [0.095, 1.511, 8.301], [6.577, 1.279, 15.123], [10.395, 8.845, 12.588], [10.442, 6.02, 11.31], [1.597, 10.072, 11.565], [6.562, 4.777, 5.944], [5.482, -0.095, 11.437], [7.739, 10.105, 12.657], [8.615, 10.112, 9.306], [9.449, 0.382, 8.203], [4.343, 6.039, 6.269], [8.344, 2.953, 5.466], [6.93, 0.548, 11.588], [5.563, 2.861, 10.009], [3.755, 5.137, 14.396], [0.892, 5.282, 7.139], [4.426, 1.811, 6.227], [4.299, 2.592, 7.65], [5.72, 2.302, 5.379], [7.341, 1.299, 22.731], [1.989, -0.244, 17.194], [2.088, 0.155, 23.15], [0.552, 7.648, 19.076], [3.84, 1.306, 22.731], [7.523, 8.71, 17.519], [5.561, 0.022, 16.722], [2.085, 5.409, 23.158], [0.337, 2.559, 21.152], [9.088, 7.849, 23.1], [5.254, 6.599, 18.92], [8.926, 6.491, 16.295], [3.86, 2.661, 18.993], [5.592, 0.155, 23.154], [3.851, 4.178, 17.526], [2.408, 6.729, 18.624], [2.084, 3.857, 19.47], [7.293, 2.239, 18.97], [5.308, 1.392, 18.401], [0.335, 5.084, 21.344], [3.836, 6.559, 22.728], [0.863, 0.017, 13.619], [9.088, 9.217, 21.622], [5.761, 5.131, 17.627], [7.136, 7.598, 19.11], [7.094, 3.538, 17.31], [9.097, 4.763, 17.368], [9.115, 8.64, 19.512], [9.086, 5.407, 23.161], [0.337, 1.302, 22.731], [5.589, 9.22, 21.625], [5.666, 3.707, 19.522], [5.588, 5.411, 23.158], [0.069, 5.893, 18.358], [0.179, 0.707, 17.483], [6.071, 6.469, 16.287], [7.34, -0.166, 21.333], [5.587, 2.597, 23.105], [9.089, 2.594, 23.114], [2.087, 9.223, 21.622], [2.084, 7.85, 23.094], [0.337, 7.81, 21.141], [7.338, 6.556, 22.73], [0.337, -0.163, 21.336], [9.087, 3.966, 21.639], [7.347, 2.557, 21.152], [5.584, 7.851, 23.1], [5.659, 9.037, 19.56], [3.838, 7.811, 21.142], [2.408, 1.345, 18.476], [1.927, 4.993, 17.687], [1.764, 6.216, 15.714], [3.678, 0.693, 16.104], [9.05, -0.35, 18.033], [0.497, 3.714, 17.232], [7.342, 7.806, 21.144], [3.837, 5.083, 21.345], [0.255, 8.698, 17.426], [3.841, -0.163, 21.338], [5.588, 3.971, 21.636], [2.09, 2.596, 23.106], [7.484, 0.769, 17.442], [9.007, 3.561, 19.225], [8.94, 0.976, 19.48], [0.336, 6.558, 22.728], [7.616, 5.78, 18.501], [3.897, 8.084, 19.03], [9.086, 0.15, 23.152], [2.046, 9.136, 19.405], [7.34, 5.083, 21.344], [2.085, 3.97, 21.634], [3.84, 2.559, 21.149], [0.705, 1.858, 12.459], [1.23, 4.879, 13.495], [1.515, 1.676, 15.018], [7.787, -0.047, 14.482], [0.346, 2.302, 18.921], [8.693, 8.71, 14.824], [8.969, 3.48, 15.676], [3.942, 9.218, 17.422], [10.539, 7.649, 15.551], [7.344, 7.099, 12.556], [10.264, 2.77, 14.213], [4.897, 6.351, 11.932], [8.734, 8.101, 13.028], [2.62, 7.052, 13.131], [6.142, 4.17, 14.757], [7.239, 2.935, 15.49], [6.318, 9.284, 15.342], [7.364, 7.68, 15.868], [4.016, 2.645, 14.555], [3.581, 0.305, 11.482]]}, "run_times": ["melt and quench of 2 cells with the learned potential PET-MAD, 64 runs (164 atoms): 2,065 to 4,685 s each on 4 vCPUs (AMD EPYC, Intel Xeon).", "r²SCAN relaxation, 128 runs (164 atoms): 97 to 764 s each on 16 vCPUs (AMD EPYC, Intel Xeon).", "HSE06 single point, 4 runs (164 atoms): 404 to 773 s each on 16 vCPUs (AMD EPYC, Intel Xeon)."]}